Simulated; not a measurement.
{"formula": "CaLaZn10", "space_group": "Pmmm", "property": "orbital make-up of the electronic states", "method": {"name": "r²SCAN, with Löwdin's projections of the states", "program": "our DFT code", "known_error": "In our tests on 61 crystals, our DFT code and VASP agreed within 0.05 eV on a centre and 1 point on a share nine times in ten, but another choice of orbitals often changes a share by 10 to 60% of itself, and typically moves a centre by 0.1 eV, or by 0.3 for an early metal's d and 0.7 for a metal's p."}, "notes": ["Our DFT code projects the states on free atoms' orbitals, made orthogonal by Löwdin's method, and our own script averages over energy, so counts and shares are approximate.", "A shell's centre is the mean energy of the middle 80% of its filled states, over all its element's atoms, and its marks are the means around their 10% and 90% points. Its count includes its share of the bonds, so a formally empty shell has one too.", "In our tests against measurement (in arXiv:1505.05245 and arXiv:2007.11150), r²SCAN put the d states of Zn and Cd 1.6 to 3.2 eV too high.", "Energies are from the Fermi level, and states are counted down to −12 eV, or −17 for La 5d and Zn 3d. A shell may have gaps between its marks, so its centre is a mean and needn't be a level. Weight in a distant band can pull a mark far out, and the centre too.", "Densities of states are of both spins, and are converged to about 5%, except beside narrow peaks and in dips. Those at the Fermi level are averaged over about 0.1 eV, so beside a steep edge they take in its tail.", "The empty d shell of Ca is projected on for the shares, and not for the counts.", "The d shells of Ca and La are wide enough to take in part of the neighbours' states, so their weight in the filled states and at the Fermi level can be too high.", "The f shell of La is empty in the free atom, so its count is mixed in from other states, and its weight in the filled states and at the Fermi level depends much on the projection."], "caution": "Some of these results are doubtful; see the notes after them.", "structure": {"cell": {"a": 4.194, "b": 5.361, "c": 9.32}, "sites": [["Ca", "1a", 0, 0, 0], ["La", "1g", 0, 0.5, 0.5], ["Zn", "1d", 0.5, 0, 0.5], ["Zn", "1f", 0.5, 0.5, 0], ["Zn", "2q", 0, 0, 0.3234], ["Zn", "2r", 0, 0.5, 0.1588], ["Zn", "4v", 0.5, 0.2518, 0.2509]], "relaxed_in": "r²SCAN", "starting_structure": "a calculated one from the Alexandria database"}, "values": {"filled_shells": {"La 5d": {"electrons_per_atom": 3.2, "centre_eV": -2.07, "lower_mark_eV": -6.7, "upper_mark_eV": -0.3}, "La 4f": {"electrons_per_atom": 0.2, "centre_eV": -1.59, "lower_mark_eV": -6.0, "upper_mark_eV": -0.2}, "Zn 3d": {"electrons_per_atom": 10.0, "centre_eV": -7.61, "lower_mark_eV": -8.2, "upper_mark_eV": -7.1}}, "states_at_the_fermi_level_per_eV_per_atom": 0.33, "mean_states_per_eV_per_atom_in_ranges_from_the_fermi_level": {"−1.5 to 0 eV": 0.39, "−0.3 to 0 eV": 0.35, "0 to 0.3 eV": 0.29, "0 to 1.5 eV": 0.3}, "shares_at_the_fermi_level_percent": {"La 5d": 25, "Ca 3d": 12, "La 4f": 2, "Zn 3d": 2, "the rest": 60}, "states_at_the_fermi_level_per_eV_per_atom_of_its_element": {"Ca 3d": 0.46, "La 5d": 0.97, "La 4f": 0.092, "Zn 3d": 0.007}}, "ground_state": {"method": "r²SCAN", "program": "our DFT code", "energy_above_hull_meV_per_atom": 1, "magnetic_order": "none"}, "notes_on_the_results": {"notes": ["Within 1.5 eV of the Fermi level the density of states, per eV and atom and averaged over about 0.1 eV, is highest (0.50) at −0.55 eV. Within 1.5 eV of the Fermi level it is lowest (0.23) at +0.85 eV.", "The rest of the states lies in shells that aren't named, such as most elements' outer s, or in no orbital, as between the atoms. At the Fermi level it is so large that the named shells are a poor description. Most metals' empty p shells aren't projected on, so their neighbours' counts and shares take in part of that weight."]}, "run_times": {"this_property": ["Our DFT code, r²SCAN single point with density of states, 2 runs (12 atoms, 252 k-points, 1,344-point k-mesh for the density of states): 30 to 32 s each on 16 vCPUs (AMD EPYC).", "Of these, the runs added for the analysis of the shells (methods run: r²SCAN) used 8.5 vCPU-minutes.", "Of these, the runs added for the analysis of the Fermi level (methods run: r²SCAN) used 8.0 vCPU-minutes.", "A calculation may also rest on runs that weren't added for it."]}}